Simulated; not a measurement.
{"formula": "ScNi4Sn", "space_group": "F-43m", "property": "optical response and colour of a metal", "method": {"name": "r²SCAN", "program": "dft", "known_error": "In our tests on 21 metals, its reflectance near 633 nm missed the measured one by 4 percentage points in the median, but by 19 to 28 in copper, TiN and AuAl₂, and in an earlier test by 38 in VN."}, "notes": ["The spectrum is that of independent particles, without local fields or spin–orbit coupling. The free electrons' damping isn't calculated, but taken as 0.1 eV. The transitions between bands are smeared by 0.1 eV, and their lifetimes, which would smooth peaks and dips, are left out.", "A reflectance is a flat surface's at normal incidence, and the colour is that of its mirror reflection in daylight. They and ε are means over polarisations. The film is free-standing and has that mean ε, and the sunlight is AM1.5G. The sphere is far smaller than the wavelength, and a value for a range is a mean over photon energy. The dip is the lowest clear local minimum from 390 to 750 nm, and its place is only rough.", "The lowest plasmon is taken as the first energy at which ε₁ rises through zero with an ε₂ under 2, or under 5 if that zero is sharp. The strongest peak of energy loss can lie far higher. Over 8 eV ε₁ often grazes zero, so the plasmon can be many eV wide, and another zero could have counted. Its energy hasn't been tested against measurement."], "structure": {"cell": {"a": 6.837}, "sites": [["Sc", "4a", 0, 0, 0], ["Ni", "16e", 0.625, 0.625, 0.625], ["Sn", "4c", 0.25, 0.25, 0.25]], "relaxed_in": "r²SCAN", "starting_structure": "a measured one from the Crystallography Open Database"}, "values": {"unscreened_plasma_energy_of_free_electrons_eV": 3.08, "lowest_plasmon_eV": 14.64, "interband_onset_eV": null, "reflectance_percent": {"450 nm": 51, "550 nm": 58, "633 nm": 53, "650 nm": 52}, "permittivity_at_633_nm": {"ε1": 4.8, "ε2": 23}, "dip_in_reflectance": {"wavelength_nm": 460, "reflectance_percent": 51}, "interband_ε2": {"0.5 eV": 86, "0.75 eV": 49, "1 eV": 36, "1.25 eV": 35, "1.5 eV": 16, "2 eV": 23, "3 eV": 17, "5 eV": 9.0}, "colour_CIELAB": {"L*": 80, "a*": -4, "b*": 3, "C*": 5}, "sunlight_absorbed_by_an_opaque_piece_percent": 41, "daylight_through_a_10_nm_film_percent": 19, "absorption_of_a_small_sphere_in_water_um2_per_um3": {"400 to 700 nm": 13, "700 to 1350 nm": 5.9}, "mean_interband_ε2_from_800_to_2500_nm": 41}, "ground_state": {"method": "r²SCAN", "program": "dft", "energy_above_hull_meV_per_atom": 0, "magnetic_order": "none"}, "notes_on_the_results": {"notes": ["The mean ε₁ first rises through zero at 1.58 eV, but with an ε₂ of 16 that is too damped to count as a plasmon. The lowest zero that is sharp, or has little loss, is the plasmon at 14.64 eV.", "Up to 8 eV, the mean ε₂ of the transitions between bands has local peaks of 25 at 2.2 eV and 7.4 at 5.8 eV. It is already over 1 at 0.3 eV, the lowest energy that is looked at, so no onset is given. A clear window, in which it stays under 1 just above the plasmon, is looked for only where the plasmon lies under 5 eV.", "Between 0.5 and 5 eV, a small sphere of it in water absorbs with its most prominent peak at 1.55 eV, where its cross-section for each volume is 10 μm² per μm³ and ε is −1.5 + 16i. By 5 eV that cross-section has risen further, to 59. The sphere's plasmon needs ε₁ near −3.5 and a small ε₂."]}, "run_times": {"this_property": ["r²SCAN single point with independent-particle optics (6 atoms, 9×9×9 k-mesh, 51 empty bands): 77 s on 4 vCPUs (AMD EPYC)."]}}